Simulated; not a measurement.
{"formula": "CsKU2O7", "space_group": "P4/mmm", "property": "orbital make-up of the electronic states", "method": {"name": "r²SCAN, with Löwdin's projections of the states", "program": "our DFT code", "known_error": "In our tests on 61 crystals, our DFT code and VASP agreed within 0.05 eV on a centre and 1 point on a share nine times in ten, but another choice of orbitals often changes a share by 10 to 60% of itself, and typically moves a centre by 0.1 eV, or by 0.3 for an early metal's d and 0.7 for a metal's p."}, "notes": ["Our DFT code projects the states on free atoms' orbitals, made orthogonal by Löwdin's method, and our own script averages over energy, so counts and shares are approximate.", "A shell's centre is the mean energy of the middle 80% of its filled states, over all its element's atoms, and its marks are the means around their 10% and 90% points. Its count includes its share of the bonds, so a formally empty shell has one too.", "What a shell has below the lowest energy that is counted, as in the 2s bands of N, O and F, is left out, so its count can be short.", "Energies are from the valence-band top, and states are counted down to −12 eV, or −17 for Cs 5p and K 3p. A shell may have gaps between its marks, so its centre is a mean and needn't be a level. Weight in a distant band can pull a mark far out, and the centre too.", "In reality the 5f states of U are much changed by spin–orbit coupling and by correlation, which are left out, so their figures are only a rough guide.", "The shares of the highest filled and the lowest empty state are means over any states that are degenerate with them. Those within 0.3 eV can differ, since a flatter band nearby can outweigh that state.", "The rest of the states lies in shells that aren't named, such as most elements' outer s, or in no orbital, as between the atoms. Most metals' empty p shells aren't projected on, so their neighbours' counts and shares take in part of that weight.", "The empty d shell of Cs isn't projected on, so the other atoms' shares take in part of that weight.", "The d shell of U is wide enough to take in part of the neighbours' states, so its weight in the filled states can be too high.", "These states are calculated without spin–orbit coupling, which would split Cs 5p.", "The remaining notes are on the crystal's structure and ground state.", "Where empty 5f levels set the gap, that in r²SCAN can be far narrower than a hybrid functional's, and we haven't tested it against measurement.", "With spin–orbit coupling a gap in r²SCAN is usually too narrow, so it needn't be nearer the real one than the gap without."], "structure": {"cell": {"a": 4.259, "c": 10.942}, "sites": [["Cs", "1a", 0, 0, 0], ["K", "1b", 0, 0, 0.5], ["U", "2h", 0.5, 0.5, 0.3056], ["O", "1d", 0.5, 0.5, 0.5], ["O", "2h", 0.5, 0.5, 0.1343], ["O", "4i", 0, 0.5, 0.3174]], "relaxed_in": "r²SCAN", "starting_structure": "a calculated one from the Alexandria database"}, "values": {"filled_shells": {"Cs 5p": {"electrons_per_atom": 5.9, "centre_eV": -6.96, "lower_mark_eV": -7.2, "upper_mark_eV": -6.6}, "K 3p": {"electrons_per_atom": 6.0, "centre_eV": -11.99, "lower_mark_eV": -12.0, "upper_mark_eV": -11.9}, "U 6d": {"electrons_per_atom": 1.7, "centre_eV": -3.38, "lower_mark_eV": -4.4, "upper_mark_eV": -2.2}, "U 5f": {"electrons_per_atom": 2.5, "centre_eV": -2.16, "lower_mark_eV": -3.2, "upper_mark_eV": -0.8}, "O 2p": {"electrons_per_atom": 4.6, "centre_eV": -2.31, "lower_mark_eV": -3.9, "upper_mark_eV": -0.8}}, "shares_within_0.3_eV_of_the_valence_band_top_percent": {"O 2p": 74, "U 5f": 16, "U 6d": 1, "the rest": 10}, "shares_within_0.3_eV_of_the_conduction_band_bottom_percent": {"U 5f": 99}, "shares_of_the_highest_filled_state_percent": {"O 2p": 74, "U 5f": 15, "the rest": 10}, "shares_of_the_lowest_empty_state_percent": {"U 5f": 99}}, "ground_state": {"method": "r²SCAN", "program": "our DFT code", "energy_above_hull_meV_per_atom": 34, "magnetic_order": "none"}, "notes_on_the_results": {"notes": ["The highest energy at which Cs 5p holds most of the states is −6.54 eV, and the next band begins 1.75 eV above that. The highest energy at which K 3p holds most of the states is −11.89 eV, and the next band begins 4.60 eV above that."]}, "run_times": {"this_property": ["Our DFT code, r²SCAN single point with density of states (11 atoms, 108 k-points, 845-point k-mesh for the density of states): 12 s on 16 vCPUs (Intel Xeon)."]}}